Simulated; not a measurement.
{"formula": "CuVP2S6", "space_group": "P1", "property": "magnetic ordering temperature, exchange couplings and magnons", "method": {"name": "r²SCAN+rVV10 fit to collinear orders' energies, with a classical Monte Carlo", "program": "The DFT code and UppASD 6.0.2", "known_error": "On insulators in our tests, it came within a quarter of the measured ordering temperature for 8 of 17, and was mostly too high."}, "notes": ["These values belong to the calculated collinear order, which may well not be the real one, and another order would have others.", "The couplings are from the energies of collinear orders, with the relaxed crystal held. 20 runs were made, in cells of up to 40 atoms. The k-meshes have 24 to 60 points.", "The Curie–Weiss temperature is much rougher than an ordering temperature, and can have the wrong sign where couplings compete.", "A coupling's neighbours are the number of such pairs that an atom of its first site has, on average.", "With the same couplings, quantum spins S would have mean-field and Curie–Weiss temperatures (S + 1)/S times as large as these classical ones.", "The remaining notes are on the crystal's structure and ground state.", "Without a U, the gap in r²SCAN+rVV10 of a compound with moments on an open d shell can be several times too narrow.", "r²SCAN+rVV10 can choose the wrong magnetic order, or give one to a crystal that really has none."], "caution": "The crystal's structure or ground state is in some doubt; see the notes after the results.", "values": {"curie_temperature_K": 18, "mean_field_temperature_K": 26, "curie_weiss_temperature_K": 26, "model_keeps_the_order": true, "magnon_bandwidth_meV": 12, "spin_wave_stiffness_meV_Å2": 34, "exchange_stiffness_pJ_per_m": 0.14, "mean_spins_with_what_they_induce_μB": {"V": 2.0}, "chief_couplings": [{"pair": "V–V", "distance_Å": 5.96, "neighbours": 2, "J_meV": 1.8}, {"pair": "V–V", "distance_Å": 5.96, "neighbours": 2, "J_meV": 0.76}, {"pair": "V–V", "distance_Å": 6.02, "neighbours": 2, "J_meV": 0.32}, {"pair": "V–V", "distance_Å": 6.73, "neighbours": 2, "J_meV": 0.52}, {"pair": "V–V", "distance_Å": 7.58, "neighbours": 2, "J_meV": -0.07}, {"pair": "V–V", "distance_Å": 8.31, "neighbours": 2, "J_meV": 0.03}]}, "structure": {"cell": {"a": 5.961, "b": 6.019, "c": 6.731, "alpha": 81.67, "beta": 73.09, "gamma": 59.56}, "sites": [["Cu", "1a", 0, 0, 0], ["V", "1a", 0.7071, 0.6831, 0.7711], ["P", "1a", 0.3437, 0.3401, 0.9496], ["P", "1a", 0.4522, 0.3355, 0.6113], ["S", "1a", 0.131, 0.3606, 0.5449], ["S", "1a", 0.3557, 0.9927, 0.0442], ["S", "1a", 0.5016, 0.6548, 0.5343], ["S", "1a", 0.6243, 0.3767, 0.0374], ["S", "1a", 0.7949, 0.9993, 0.5304], ["S", "1a", 0.9648, 0.6477, 0.0346]], "relaxed_in": "r²SCAN+rVV10", "starting_structure": "a calculated one from the Materials Project"}, "ground_state": {"method": "r²SCAN+rVV10", "program": "dft", "energy_above_hull_meV_per_atom": 18, "magnetic_order": "ferromagnetic", "kind_of_order_is_decided_in_this_method": false}, "notes_on_the_results": {"notes": ["They are fitted to E = −Σ J e·e over pairs of unit vectors, so a positive J favours parallel spins. There are 7 couplings, out to 8.4 Å, which take in those of longer bonds. Of the couplings, 1 is too small to tell from none, and taken as none. The fit misses the energies by 0.01 meV per spin, where those energies span 6.2 meV per spin.", "All of one atom's couplings add up to: V +6.74 meV.", "In the model this order is stable against every small turn, so no spiral, canting or other order lies lower.", "The magnons are from linear spin-wave theory without anisotropy. Their stiffness is the geometric mean of three principal values that run from 16 to 76 meV Å².", "The remaining notes are on the crystal's structure and ground state.", "The magnetic order is undecided, since the lowest states are too close to rank with confidence.", "The gap depends on the order: in r²SCAN+rVV10 and on the same k-points, another state, with opposed spins and no net moment, has a gap that is 0.08 eV wider."]}, "run_times": {"this_property": ["r²SCAN+rVV10 single point, 20 runs (spin-polarised): from 19 s (20 atoms, 45 k-points) to 62 s (40 atoms, 30 k-points) on 16 vCPUs (AMD EPYC), summing to 10 min.", "UppASD, classical Heisenberg Monte Carlo temperature scan with the model's ground state and spin waves (1 spin and 6 couplings per cell, supercells of some thousands of spins): 20 s on 16 vCPUs (AMD EPYC).", "Together these used 2.9 vCPU-hours."]}}